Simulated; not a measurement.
{"formula": "Hf4PtGa3", "space_group": "Pmm2", "property": "plasma frequency and Fermi velocity", "method": {"name": "r²SCAN", "program": "The DFT code and BoltzTraP2 26.3.1", "known_error": "In our tests on 28 metals, its plasma frequencies missed the measured ones by 13% in the median and were mostly too high, most of all in the magnets Fe and FeSn, at 1.7 and 2.6 times the measured."}, "notes": ["BoltzTraP2 interpolated the bands from 245 irreducible k-points. The sums over the Fermi surface are at 300 K, without spin–orbit coupling. The plasma frequency is Drude's, unscreened. All electrons are taken to have one mean free path λ, which isn't calculated. Correlations that make electrons heavier are left out."], "values": {"plasma_frequency_eV": 3.24, "rms_fermi_velocity_1e5_m_per_s": 3.89, "resistivity_times_mean_free_path_1e-16_ohm_m2": 19.3, "lowest_plasma_frequency_eV": 1.91, "highest_plasma_frequency_eV": 4.07, "resistivity_times_mean_free_path_along_best_axis_1e-16_ohm_m2": 12.3, "resistivity_times_mean_free_path_along_worst_axis_1e-16_ohm_m2": 47.2}, "structure": {"cell": {"a": 3.827, "b": 3.837, "c": 10.171}, "sites": [["Hf", "1a", 0, 0, 0], ["Hf", "1b", 0, 0.5, 0.2881], ["Hf", "1c", 0.5, 0, 0.494], ["Hf", "1d", 0.5, 0.5, 0.7801], ["Pt", "1a", 0, 0, 0.7346], ["Ga", "1b", 0, 0.5, 0.5579], ["Ga", "1c", 0.5, 0, 0.2216], ["Ga", "1d", 0.5, 0.5, 0.0616]], "relaxed_in": "r²SCAN", "starting_structure": "a calculated one from the Alexandria database"}, "ground_state": {"method": "r²SCAN", "program": "dft", "energy_above_hull_meV_per_atom": 45, "magnetic_order": "none"}, "notes_on_the_results": {"notes": ["The plasma frequency is 4.07 eV along b, 3.35 along a and 1.91 along c, with a root mean square of 3.24. On their own k-mesh, these sums have 0.50 states per eV and atom at the Fermi level.", "The resistivity times λ is 12.3 × 10⁻¹⁶ Ω m² along b, 19.0 along a and 47.2 along c, with a harmonic mean of 19.3."]}, "run_times": {"this_property": ["r²SCAN single point with band energies (8 atoms, 288 k-points, bands at 100 k-points): 33 s on 4 vCPUs (AMD EPYC).", "r²SCAN single point with band energies, 2 runs (8 atoms, 288 k-points): 17 s (bands at 245 k-points) and 27 s (bands at 320 k-points) on 16 vCPUs (AMD EPYC).", "BoltzTraP2, band interpolation and Boltzmann transport, 2 runs (8 atoms, 7 bands): 3 s (245 irreducible k-points) and 4 s (100 irreducible k-points) on 4 vCPUs (Intel Xeon).", "Together these used 14 vCPU-minutes."]}}